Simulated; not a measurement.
{"formula": "TiIrAs", "space_group": "F-43m", "property": "infrared spectrum", "method": {"name": "r²SCAN, from the harmonic vibrations at Γ and the Born charges", "program": "dft", "known_error": "In our tests of r²SCAN on 200 measured infrared and Raman lines of 41 crystals, half of the frequencies were within 1.6% and nine in ten within 7%, soft ones worst, but no intensity was compared with a measurement."}, "notes": ["By symmetry, the optical modes are 2T2, seen in both Raman and infrared spectra.", "Only a few kinds of bond are examined in naming a mode's motion, so it may also stretch others.", "The lines are at their harmonic, transverse frequencies. Stability away from Γ wasn't calculated. Intensities are areas, averaged over directions and for a mole of the formula as it's written. A relative one has the largest as 100. Only the main shares of the kinetic energy are given.", "The values leave out spin–orbit coupling.", "The remaining notes are on the crystal's structure and ground state.", "The gap in r²SCAN is typically 20 to 30% too narrow, by our tests.", "With spin–orbit coupling a gap in r²SCAN is usually too narrow, so it needn't be nearer the real one than the gap without."], "structure": {"cell": {"a": 5.901}, "sites": [["Ti", "4a", 0, 0, 0], ["Ir", "4c", 0.25, 0.25, 0.25], ["As", "4b", 0.5, 0.5, 0.5]], "relaxed_in": "r²SCAN", "starting_structure": "a calculated one from the Open Quantum Materials Database"}, "values": {"infrared_active_lines": 2, "strongest_line_cm-1": 257, "its_intensity_km_per_mol": 747, "total_intensity_km_per_mol": 1180, "highest_polar_longitudinal_frequency_cm-1": 290, "lines": [{"frequency_cm-1": 201, "symmetry": "T2", "relative_intensity": 58, "raman_active": true, "kinetic_energy": "As 72%, Ir 28%", "motion": "stretches Ir–As"}, {"frequency_cm-1": 257, "symmetry": "T2", "relative_intensity": 100, "raman_active": true, "kinetic_energy": "Ti 85%"}]}, "ground_state": {"method": "r²SCAN", "program": "dft", "energy_above_hull_meV_per_atom": 0, "magnetic_order": "none"}, "notes_on_the_results": {"notes": ["The Born charges, as means over directions and each element's atoms, are 3.22 for Ti, −5.14 for Ir and 1.92 for As. A flat surface's strongest phonon polariton, at which the permittivity is −1, lies at 288 cm⁻¹."]}, "run_times": {"this_property": ["r²SCAN DFPT Γ-point phonons, permittivity and Born charges with their ground state (3 atoms, 432 k-points, further k-points of its own for the field's response): 19 s on 4 vCPUs (AMD EPYC)."]}}